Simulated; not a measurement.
{"subject": "Segregation of Si to the coincidence interface of Ru(0001) with Ti(0001)", "series": ["Guests at the coincidence interface of Ru(0001) with Ti(0001), in which the guest changes", "Si at the interfaces of Ru (hcp), in which the other material or the faces that meet changes"], "method": "Plane-wave PAW r²SCAN, at a cutoff of 450 eV, with no spin–orbit coupling, zero-point energy or entropy. The periodic cell has 148 sites and one guest for every 1.01 nm² of the interface, 10.8 Å from its images. Its size is fixed, and its second interface, whose atoms are held, is 12.8 Å away across the Ru. The learned potential PET-MAD proposed forms at the interface from 72 starts. r²SCAN relaxed 7 of those forms, mostly the likeliest to be lowest. The perfect crystal, in a cell of 96 sites, was searched likewise. The starts had the guest both on sites and in holes, and an atom that it replaces goes to the perfect crystal. A guest beside a vacancy wasn't tried, and a large one may lie lower there. Nor was it tried on the sites of the Ti or inside that, where it may lie lower. Relaxations ran to 0.015 eV/Å, looser than the program's default, on 4 k-points with a Gaussian smearing of 0.25 eV. Each energy is a single point on 25 k-points, at a smearing of 0.15 eV, with a search for lower electronic states, extrapolated to no smearing. In those the program solves a few k-points and interpolates to the rest, which isn't its default, and the search's trials take a coarser mesh. The other cells' meshes are about as dense. The other methods are such single points on r²SCAN's lowest structures, scaled to their own volume of Ru: PBEsol (360 eV, lengths × 0.9954) and RPBE (360 eV, lengths × 1.0116). Neighbours are an element's atoms up to 1.25 times as far as its nearest. A Bader charge is left out where the program warned that the basins are ill-defined. A segregation energy is a form's energy less that of the guest's lowest form in the perfect crystal, so a negative one means that the interface binds it. Whether the guest would dissolve or precipitate isn't tested.", "known_errors": "In our tests on 6 cases at interfaces, twice the area moved the lowest segregation energy by 0.04 eV on average (8% of the mean size, and at most 0.11 eV), and the change in the work of separation by 0.07 eV on average (8% of the mean size, and at most 0.18 eV). Harder searches on other potentials found a form over 0.05 eV lower, in the bulk or at the interface, in none of 20 random cases, and on the faces in 4 of 20. None of those tests had a compound wire or SiO2. ", "lab_check": "Too few measurements could be compared to pass or fail our segregation energies at interfaces. Against the only one, a loosely measured enthalpy at Al's interface with Al₂O₃, r²SCAN bound the guest too weakly, by 57% of the measured size.", "clean_interface": {"method": "r²SCAN", "surface_cells_of_wire_and_partner": [16, 13], "angle_between_their_shortest_lattice_vectors_deg": 13.9, "wire_strain_percent": 0, "partner_principal_strains_percent": [2.2, 2.2], "wire_thickness_A": 12.8, "partner_thickness_A": 9.0, "wire_atoms_in_a_full_layer": 16, "wire_atoms_added_at_the_interface": 0, "wires_outer_layers": [{"atoms": 16, "spacing_from_the_partners_first_layer_A": 2.14}], "pairs_across_the_interface": {"Ru-Ti": {"shortest_A": 2.32, "within_3.67_A": {"pairs_per_nm2": 53.3, "mean_A": 2.91}}}, "work_of_separation_J_m2": 5.01, "work_of_parting_one_layer_within_the_wire_J_m2": 4.37, "found_by": "learned potentials' searches over translations and the number of the wire's atoms, with the lowest forms relaxed in r²SCAN. The orientation and termination were chosen, and the interface was kept sharp."}, "doubts": ["Some of these results are doubtful; see the notes after them."], "in_the_perfect_crystal": [{"form": "in place of Ru", "r²SCAN": {"site_without_the_guest": {"neighbours": "12 Ru at a mean 2.67 Å", "Voronoi_volume_A3": 13.5}, "guest_to_neighbours_A": {"Ru": [2.64, 2.64, 2.64, 2.64, 2.64, 2.64, 2.71, 2.71, 2.71, 2.71, 2.71, 2.71]}, "guest_Voronoi_volume_A3": 13.5, "largest_move_of_the_host_A": 0.02, "guest_Bader_charge_e": 0.35, "guest_Hirshfeld_moment_muB": 0.0}, "PBEsol": {"guest_Hirshfeld_moment_muB": 0.0}, "RPBE": {"guest_Hirshfeld_moment_muB": 0.0}}], "at_the_interface": [{"form": "in place of Ru, 1.1 Å from the plane (the roomiest site)", "such_places_per_nm2": 2.96, "r²SCAN": {"site_without_the_guest": {"neighbours": "1 Ti at a mean 2.32 Å and 9 Ru at a mean 2.68 Å", "Voronoi_volume_A3": 14.0}, "guest_off_that_site_A": 0.36, "guest_to_neighbours_A": {"Ru": [2.4, 2.44, 2.44, 2.62, 2.65, 2.66, 2.73, 2.74, 2.78], "Ti": [2.47]}, "guest_Voronoi_volume_A3": 13.1, "largest_move_of_the_host_A": 0.33, "guest_Hirshfeld_moment_muB": 0.0, "segregation_energy_eV": -0.66}, "PBEsol": {"guest_Hirshfeld_moment_muB": 0.0}, "RPBE": {"guest_Hirshfeld_moment_muB": 0.0}}, {"form": "in place of Ru, 1.1 Å from the plane", "such_places_per_nm2": 2.96, "r²SCAN": {"site_without_the_guest": {"neighbours": "3 Ti at a mean 2.77 Å and 9 Ru at a mean 2.69 Å", "Voronoi_volume_A3": 13.9}, "guest_to_neighbours_A": {"Ru": [2.53, 2.55, 2.59, 2.6, 2.64, 2.65, 2.77, 2.77, 2.84], "Ti": [2.75, 2.76, 2.92]}, "guest_Voronoi_volume_A3": 13.7, "largest_move_of_the_host_A": 0.21, "guest_Hirshfeld_moment_muB": 0.0, "segregation_energy_eV": -0.56}}, {"form": "in place of Ru, 1.1 Å from the plane", "such_places_per_nm2": 0.99, "r²SCAN": {"site_without_the_guest": {"neighbours": "9 Ru at a mean 2.69 Å and 3 Ti at a mean 2.73 Å", "Voronoi_volume_A3": 13.9}, "guest_to_neighbours_A": {"Ru": [2.56, 2.56, 2.56, 2.67, 2.67, 2.67, 2.8, 2.8, 2.81], "Ti": [2.77, 2.77, 2.77]}, "guest_Voronoi_volume_A3": 13.8, "largest_move_of_the_host_A": 0.06, "guest_Hirshfeld_moment_muB": 0.0, "segregation_energy_eV": -0.54}}, {"form": "in place of Ru, 1.1 Å from the plane", "such_places_per_nm2": 2.96, "r²SCAN": {"site_without_the_guest": {"neighbours": "1 Ti at a mean 2.38 Å and 9 Ru at a mean 2.69 Å", "Voronoi_volume_A3": 14.0}, "guest_to_neighbours_A": {"Ru": [2.45, 2.52, 2.56, 2.56, 2.63, 2.64, 2.8, 2.83, 2.87], "Ti": [2.61, 3.03, 3.18]}, "guest_Voronoi_volume_A3": 13.8, "largest_move_of_the_host_A": 0.16, "guest_Hirshfeld_moment_muB": 0.0, "segregation_energy_eV": -0.44}}, {"form": "in place of Ru, 1.1 Å from the plane", "such_places_per_nm2": 2.96, "r²SCAN": {"site_without_the_guest": {"neighbours": "2 Ti at a mean 2.61 Å and 9 Ru at a mean 2.70 Å", "Voronoi_volume_A3": 14.0}, "guest_to_neighbours_A": {"Ru": [2.48, 2.58, 2.62, 2.62, 2.7, 2.72, 2.76, 2.77, 2.8], "Ti": [2.63, 2.81, 3.11]}, "guest_Voronoi_volume_A3": 13.9, "largest_move_of_the_host_A": 0.11, "guest_Hirshfeld_moment_muB": 0.0, "segregation_energy_eV": -0.38}}, {"form": "in place of Ru, 3.3 Å from the plane (the tightest site)", "such_places_per_nm2": 0.99, "r²SCAN": {"site_without_the_guest": {"neighbours": "12 Ru at a mean 2.66 Å", "Voronoi_volume_A3": 13.4}, "guest_to_neighbours_A": {"Ru": [2.56, 2.56, 2.56, 2.6, 2.62, 2.62, 2.69, 2.7, 2.71, 2.74, 2.75, 2.75]}, "guest_Voronoi_volume_A3": 13.2, "largest_move_of_the_host_A": 0.1, "guest_Bader_charge_e": 0.42, "guest_Hirshfeld_moment_muB": 0.0, "segregation_energy_eV": -0.18}}], "lowest_form": {"segregation_energy_eV": {"r²SCAN": -0.66, "PBEsol": -0.64, "RPBE": -0.62}, "agreement": "The methods agree on the sign. In r²SCAN, PBEsol and RPBE the interface binds the guest. They span 0.04 eV, or 6% of the largest."}, "cohesion": {"method": "The cell is parted between its two materials by 13 Å of vacuum, with a dipole correction, and relaxed. The change in the work of separation is the guest's energy on the faces less that in its lowest form at the interface (Rice and Wang's measure), so a positive one strengthens it and a negative one embrittles it. This is ideal brittle parting, with no plasticity, and it matters only as far as the guest gathers there. r²SCAN relaxed 5 of the potential's forms on the faces. The two materials stay joined at the cell's second interface.", "lab_check": "This sort missed its lab check, of the sign of a guest's effect on adhesion. With the guest in the lowest form that counted on either face, r²SCAN (in some cases r²SCAN+rVV10) had the right sign in 12 of 13 cases where it lowers a measured adhesion, and in 6 of 11 where it raises one (3 of 11 before we found values on oxides' faces unsound, and stopped counting them). With the guest kept on the wire's face those were 9 of 13 and 9 of 11. Most of the measurements are loose, and a bare face can be far more reactive than a real one.", "doubts": ["Some of these results are doubtful; see the notes after them."], "with_the_guest_on_the_face_of_the_wire": {"form": "in place of Ru, in the outermost plane of the face of Ru", "r²SCAN": {"site_without_the_guest": {"neighbours": "9 Ru at a mean 2.66 Å"}, "guest_to_neighbours_A": {"Ru": [2.58, 2.58, 2.58, 2.71, 2.71, 2.71, 2.71, 2.72, 2.72]}, "largest_move_of_the_host_A": 0.05, "guest_Bader_charge_e": 0.19, "guest_Hirshfeld_moment_muB": 0.0, "change_in_work_function_eV": -0.04, "segregation_energy_eV": -1.22}, "PBEsol": {"guest_Hirshfeld_moment_muB": 0.0}, "RPBE": {"guest_Hirshfeld_moment_muB": 0.0}, "change_in_work_of_separation_eV_per_guest": {"r²SCAN": -0.56, "PBEsol": -0.59, "RPBE": -0.48}, "at_this_coverage": {"r²SCAN": {"J_m2": -0.09, "percent_of_the_clean_work": -1.8}}, "agreement": "The methods agree on the sign. In r²SCAN, PBEsol and RPBE it lowers the work of separation of the interface. They span 0.11 eV, or 19% of the largest."}, "with_the_guest_on_the_face_of_the_other_material": {"form": "added, 1.4 Å beyond the outermost plane of the face of Ti", "r²SCAN": {"guest_to_neighbours_A": {"Ti": [2.45, 2.45, 2.61, 2.83]}, "largest_move_of_the_host_A": 0.37, "guest_Hirshfeld_moment_muB": 0.08, "change_in_work_function_eV": 0.24, "segregation_energy_eV": 0.15}, "PBEsol": {"guest_Hirshfeld_moment_muB": 0.0}, "RPBE": {"guest_Hirshfeld_moment_muB": 0.02}, "change_in_work_of_separation_eV_per_guest": {"r²SCAN": 0.81}, "at_this_coverage": {"r²SCAN": {"J_m2": 0.13, "percent_of_the_clean_work": 2.6}}}, "notes_on_the_results": {"doubts": ["In r²SCAN, PBEsol and RPBE, on the faces, the cell without the guest is magnetic, and the guest can change its moments.", "The clean Ru parts more easily within itself, so this isn't where the joint would break, and its own atoms may also gain by staying on the other face."]}}, "structure": {"about": "The lowest form at the interface, relaxed in r²SCAN, in Å, from the guest outwards. The interface is normal to z.", "cell": [[10.817, 0.0, 0.0], [-5.408, 9.368, 0.0], [-5.408, 3.123, 21.861]], "atoms": "Si 0.00 0.00 0.00; Ru -1.35 -0.78 -1.82; Ru 0.03 1.61 -1.83; Ru 1.41 -0.77 -1.83; Ti 0.28 -0.04 2.46; Ru -2.58 0.10 0.47; Ru 1.29 -2.27 0.44; Ru 1.43 2.20 0.40; Ru -1.39 -2.30 0.45; Ru -1.21 2.43 0.41; Ru 2.76 -0.08 0.39; Ru 0.01 -3.10 -1.74; Ru -2.65 1.60 -1.75; Ru 2.76 1.56 -1.77; Ti -2.67 -0.86 2.60; Ti -1.99 2.04 2.58; Ru 0.02 0.02 -3.90; Ti -0.47 -2.98 2.57; Ti 1.03 2.97 2.55; Ti 3.15 0.81 2.54; Ti 2.41 -2.22 2.55; Ru -3.99 -0.74 -1.74; Ru -2.67 -3.11 -1.74; Ru 2.72 -3.09 -1.75; Ru 1.39 3.89 -1.76; Ru -1.32 3.94 -1.76; Ru 4.11 -0.76 -1.76; Ru -3.96 2.41 0.43; Ru -4.04 -2.30 0.40; Ru -2.69 0.04 -3.89; Ru -1.34 -2.34 -3.89; Ru 1.37 -2.34 -3.88; Ru 0.11 4.72 0.41; Ru 4.12 -2.35 0.40; Ru -1.34 2.38 -3.90; Ru 1.40 2.37 -3.90; Ru 2.75 0.02 -3.90; Ti -0.11 1.59 4.79; Ti -0.92 -1.24 4.82; Ti 1.94 -0.54 4.81; Ru -5.35 -0.01 0.43; Ru 2.77 -4.62 0.42; Ti -3.43 -3.60 2.53; Ti -4.80 1.36 2.52; Ti -1.05 4.94 2.54; Ti -3.08 0.89 4.87; Ru -5.35 1.58 -1.74; Ru -4.02 3.94 -1.73; Ti 5.22 -1.52 2.58; Ru 0.02 -4.66 -3.86; Ru -4.02 2.37 -3.85; Ti 1.15 -3.45 4.86; Ti 2.80 2.36 4.84; Ru 4.08 -2.32 -3.87; Ru 4.09 2.36 -3.86; Ru -1.34 -0.75 -6.03; Ru 1.38 -0.75 -6.03; Ru 0.01 1.59 -6.03; Ti -3.92 4.25 2.53; Ru 5.45 -3.10 -1.75; Ti -2.20 3.78 4.84; Ti -3.88 -1.98 4.88; Ru 2.73 -4.65 -3.86; Ru 5.44 0.02 -3.86; Ti 0.72 4.54 4.86; Ru 0.02 -3.09 -6.01; Ru -2.69 1.58 -6.02; Ru 2.71 1.59 -6.03; Ti 4.05 -2.72 4.87; Ru -6.68 2.30 0.40; Ti 0.38 -0.08 7.10; Ru -5.39 4.71 0.39; Ru 2.73 -3.10 -6.02; Ru 4.08 -0.76 -6.03; Ti -2.51 -0.79 7.13; Ti -1.74 2.07 7.11; Ti -5.11 3.06 4.81; Ti -5.96 0.16 4.85; Ti 1.18 2.84 7.10; Ti -0.48 -2.94 7.15; Ti 3.22 0.67 7.11; Ti 2.45 -2.23 7.14; Ru -6.73 3.91 -1.74; Ti -6.80 3.60 2.53; Ru 5.44 -4.66 -3.86; Ru 0.02 0.03 -8.14; Ru 6.79 -2.31 -3.86; Ru 1.37 -5.45 -6.00; Ru 5.42 1.58 -6.01; Ru 1.38 -2.31 -8.11; Ru -1.33 -2.31 -8.12; Ru -2.69 0.01 -8.15; Ru 2.71 0.05 -8.15; Ru -1.36 2.36 -8.15; Ru 1.35 2.39 -8.15; Ti -4.67 1.35 7.15; Ru 5.42 -3.10 -6.03; Ti -0.91 4.93 7.13; Ru 4.07 -5.44 -6.03; Ru 6.77 -0.76 -6.03; Ti -3.80 4.22 7.15; Ti -5.47 -1.51 7.17; Ru -8.08 4.64 0.43; Ru 0.00 -4.66 -8.09; Ru -4.06 2.35 -8.11; Ru 4.05 2.39 -8.12; Ru 4.06 -2.32 -8.14; Ti -0.01 1.59 9.37; Ti -0.76 -1.25 9.45; Ti 2.06 -0.68 9.43; Ru 2.70 -4.68 -8.12; Ru 5.41 0.03 -8.14; Ti -3.02 0.93 9.43; Ti -7.19 5.23 4.84; Ru 8.13 -4.66 -3.86; Ti -3.63 -1.89 9.43; Ti -2.10 3.66 9.45; Ru -0.01 1.59 -10.27; Ru -1.30 -0.77 -10.32; Ti -6.72 3.53 7.15; Ru 1.40 -0.75 -10.31; Ti 0.92 4.53 9.43; Ru 6.76 -5.43 -6.03; Ru 8.12 -3.09 -6.02; Ru 0.09 -3.12 -10.22; Ti 4.19 -2.91 9.43; Ru -2.75 1.54 -10.31; Ru 2.68 1.66 -10.32; Ru 5.39 -4.66 -8.15; Ru 6.76 -2.31 -8.14; Ru 2.73 -3.15 -10.29; Ru 4.06 -0.77 -10.30; Ti -5.07 3.06 9.44; Ti -6.01 0.20 9.43; Ru 1.26 -5.51 -10.22; Ru 5.32 1.58 -10.29; Ti -4.16 5.84 9.44; Ru 5.40 -3.06 -10.30; Ru 6.72 -0.76 -10.30; Ru 3.99 -5.48 -10.32; Ru 8.09 -4.64 -8.11; Ru 9.47 -5.44 -6.00; Ti -8.00 2.37 9.45; Ti -8.81 5.70 7.15; Ti -7.03 5.24 9.44; Ru 6.72 -5.38 -10.31; Ru 8.13 -3.03 -10.29; Ru 9.42 -5.33 -10.22"}, "notes_on_the_results": {"doubts": ["Some forms at the interface were set aside, since their host stayed below the clean cell's energy without the guest. So that cell isn't its own lowest form."]}, "run_times": ["relaxations with the learned potential PET-MAD, which propose the guest's sites, 3 runs (96 to 148 atoms): 144 to 357 s each on 16 vCPUs (AMD EPYC).", "r²SCAN relaxation, 13 runs (96 to 149 atoms): 79 to 1,849 s each on 8 vCPUs (AMD EPYC, AMD EPYC 9755, Intel Xeon).", "r²SCAN single point, with a search for lower electronic states, in the DFT code, 2 runs (96 atoms): 659 to 755 s each on 8 vCPUs (AMD EPYC).", "PBEsol stresses of the perfect crystal, for its lattice, in the DFT code (2 atoms): 13 s on 16 vCPUs (AMD EPYC).", "PBEsol single point, with a search for lower electronic states, in the DFT code, 2 runs (96 atoms): 295 to 334 s each on 8 vCPUs (AMD EPYC).", "RPBE stresses of the perfect crystal, for its lattice, in the DFT code (2 atoms): 13 s on 16 vCPUs (AMD EPYC).", "RPBE single point, with a search for lower electronic states, in the DFT code, 2 runs (96 atoms): 255 to 441 s each on 8 vCPUs (AMD EPYC).", "r²SCAN single point, with a search for lower electronic states, in the DFT code, 7 runs (148 atoms): 1,401 to 1,679 s each on 16 vCPUs (AMD EPYC, Intel Xeon).", "PBEsol single point, with a search for lower electronic states, in the DFT code, 2 runs (148 atoms): 427 to 884 s each on 16 vCPUs (AMD EPYC, Intel Xeon).", "RPBE single point, with a search for lower electronic states, in the DFT code, 2 runs (148 atoms): 862 to 2,495 s each on 16 vCPUs (Intel Xeon).", "r²SCAN relaxation (148 atoms): 23 s on one H200.", "r²SCAN relaxation (148 atoms): 704 s on 16 vCPUs (AMD EPYC).", "r²SCAN relaxation, in which at least one calculation stopped for want of memory, 2 runs: 4,632 to 6,466 s each on 16 vCPUs (AMD EPYC, Intel Xeon).", "r²SCAN relaxation, 5 runs (148 to 149 atoms): 28 to 119 s each on one H100.", "r²SCAN single point, with a search for lower electronic states, in the DFT code (148 atoms): 45 s on one H200.", "r²SCAN single point, with a search for lower electronic states, in the DFT code, 2 runs (148 to 149 atoms): 49 to 61 s each on one H100.", "PBEsol single point, with a search for lower electronic states, in the DFT code, 2 runs (148 to 149 atoms): 40 to 48 s each on one H100.", "PBEsol single point, with a search for lower electronic states, in the DFT code (148 atoms): 1,338 s on 32 vCPUs (Intel Xeon).", "RPBE single point, with a search for lower electronic states, in the DFT code, 2 runs (148 to 149 atoms): 29 to 32 s each on one H100.", "RPBE single point, with a search for lower electronic states, in the DFT code (148 atoms): 886 s on 32 vCPUs (Intel Xeon)."]}